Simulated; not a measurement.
{"formula": "SrCdF4", "space_group": "I4_1/a", "property": "relaxed structure and formation energy", "method": {"name": "r²SCAN", "program": "dft", "known_error": "On oxides and halides in our tests, it missed measured formation enthalpies by 0.07 eV per atom and volumes by 1% on average. Its competing phases and elements may have used any of our builds. Put on one zero, their energies agreed within 0.13 meV per atom in nine of ten, but about one magnetic run in fifty ended in another state."}, "notes": ["A learned potential took the relaxation's first steps, and DFT finished it. No distortion of lower symmetry was looked for, except any that an order of spins or orbitals brings, so the crystal may be unstable against one.", "The hull is built from a list of measured and predicted phases of these elements, in the same method. Most of those were relaxed by a learned potential and then loosely by DFT, which in a few left the potential's cell as it was.", "The formation energy is relative to fcc Sr (ferromagnetic in r²SCAN, unlike the real metal; the moments lower that metal by about 8 meV per Sr atom), hcp Cd and F₂ molecules.", "The gap of a halide in r²SCAN is typically 25 to 35% too narrow, by our tests."], "values": {"formation_energy_eV_per_atom": -3.345, "energy_above_hull_meV_per_atom": 22, "cohesive_energy_eV_per_atom": 4.41, "band_gap_eV": 5.03, "gap_is_direct": false, "least_direct_gap_eV": 5.05, "density_g_per_cm3": 5.25, "volume_Å3_per_atom": 14.56, "magnetic_order": "none", "dimensions_of_bonding": 3, "is_polar": false, "nearest_neighbours_Å": {"Cd–F": 2.34, "Sr–F": 2.47}, "neighbours": {"Sr": "8 F at 2.47 Å [SrF₈ cube]", "Cd": "8 F (4 at 2.34 and 4 at 2.40 Å) [CdF₈ cube]", "F": "2 Cd at 2.34 and 2.40 Å and 2 Sr at 2.47 Å"}, "shortest_distances_of_other_pairs_Å": {"Sr–Sr": 3.95, "Sr–Cd": 3.95, "Cd–Cd": 3.95}, "lowest_mixture_of_other_formulas": [{"formula": "CdF2", "space_group": "Fm-3m", "share_of_atoms": 0.5, "formation_energy_eV_per_atom": -2.495, "structure_is_from": "the Materials Project"}, {"formula": "SrF2", "space_group": "Fm-3m", "share_of_atoms": 0.5, "formation_energy_eV_per_atom": -4.24, "structure_is_from": "the Materials Project"}], "energy_above_that_mixture_meV_per_atom": 22}, "structure": {"origin_choice": 2, "cell": {"a": 5.603, "c": 11.125}, "sites": [["Sr", "4a", 0, 0.25, 0.125], ["Cd", "4b", 0, 0.25, 0.625], ["F", "16f", 0.2456, 0.0156, 0.7476]], "relaxed_in": "r²SCAN", "before_relaxation": {"source": "a calculated one, made by putting other elements into a structure from the Materials Project or the Crystallography Open Database and relaxing it with the learned potential PET-OMat", "space_group": "I4_1/a", "origin_choice": 2, "cell": {"a": 5.706, "c": 11.517}, "sites": [["Sr", "4a", 0, 0.25, 0.125], ["Cd", "4b", 0, 0.25, 0.625], ["F", "16f", 0.2204, 0.0068, 0.7336]]}}, "notes_on_the_results": {"notes": ["The crystal's structure is within 0.1 Å of space group I4_1/amd.", "Through its 8 F, Sr shares edges with 4 Sr and 8 Cd. Through its 8 F, Cd shares edges with 8 Sr and 4 Cd.", "Another structure of this formula, one built by analogy in space group I4_1/a, is level with the crystal, and has nearly the same volume.", "No moments survive from a start with parallel spins.", "The band gap is indirect, from a point near k = (0.3, 0, 1) to Γ. The least direct gap lies at Γ. Here k is in the reciprocal axes of the conventional cell."]}, "run_times": {"relaxation_and_ground_state": ["The learned potential PET-MAD, first guess at the structure, which DFT may not use (12 atoms): 12 s on 4 vCPUs (Intel Xeon).", "r²SCAN single point (12 atoms, 4×4×4 k-mesh, spin-polarised): 14 s on 4 vCPUs (Intel Xeon).", "r²SCAN relaxation (12 atoms, 4×4×4 k-mesh, 10 steps): 30 s on 4 vCPUs (Intel Xeon).", "r²SCAN relaxation (12 atoms, 245 k-points, 2 steps): 4 s on 16 vCPUs (AMD EPYC).", "r²SCAN single point with band energies, 2 runs (12 atoms, 4×4×4 k-mesh): 9 s (bands at 16 k-points) and 13 s (bands at 50 k-points) on 4 vCPUs (Intel Xeon).", "Together these used 6.3 vCPU-minutes."]}}